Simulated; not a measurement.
{"formula": "Sc6ReO12", "space_group": "R-3", "property": "infrared spectrum", "method": {"name": "r²SCAN, from the harmonic vibrations at Γ and the Born charges, with those charges from Berry phases, and with the electronic permittivity in HSE06", "program": "dft", "known_error": "In our tests of r²SCAN on 200 measured infrared and Raman lines of 41 crystals, half of the frequencies were within 1.6% and nine in ten within 7%, soft ones worst, but no intensity was compared with a measurement; none of those tests was on a magnet."}, "notes": ["In our tests HSE06's electronic permittivity was 5% below the measured one in MnO, and 7 to 25% below PBEsol+U's in four oxides.", "By symmetry, the optical modes are 9Ag + 9Eg, seen in Raman spectra alone; and 9Au + 9Eu, seen in infrared spectra alone.", "Only a few kinds of bond are examined in naming a mode's motion, so it may also stretch others.", "The lines are at their harmonic, transverse frequencies. Stability away from Γ wasn't calculated. Intensities are areas, averaged over directions and for a mole of the formula as it's written. A relative one has the largest as 100, and is null where symmetry forbids the line. Brackets give the direction of the field that is absorbed. Only the main shares of the kinetic energy are given.", "The values leave out spin–orbit coupling.", "The remaining notes are on the crystal's structure and ground state.", "The magnetic orders were compared without spin–orbit coupling, which is strong on Re, and can change which is lowest.", "r²SCAN can choose the wrong magnetic order, or give one to a crystal that really has none."], "caution": "Some of these results are doubtful; see the notes after them.", "structure": {"cell": {"a": 9.25, "c": 8.698}, "sites": [["Sc", "18f", 0.0329, 0.2489, 0.6401], ["Re", "3a", 0, 0, 0], ["O", "18f", 0.0243, 0.1858, 0.8818], ["O", "18f", 0.0245, 0.217, 0.3945]], "relaxed_in": "r²SCAN", "starting_structure": "a calculated one from the Materials Project"}, "values": {"infrared_active_lines": 18, "strongest_line_cm-1": 465, "its_intensity_km_per_mol": 4976, "total_intensity_km_per_mol": 24814, "highest_polar_longitudinal_frequency_cm-1": 786, "lines": [{"frequency_cm-1": 145, "symmetry": "Eu (⊥ c)", "relative_intensity": 23, "raman_active": false, "kinetic_energy": "Sc 42%, O 36%, Re 22%"}, {"frequency_cm-1": 150, "symmetry": "Eg", "relative_intensity": null, "raman_active": true, "kinetic_energy": "Sc 72%, O 28%"}, {"frequency_cm-1": 165, "symmetry": "Au (∥ c)", "relative_intensity": 2, "raman_active": false, "kinetic_energy": "Sc 76%"}, {"frequency_cm-1": 174, "symmetry": "Ag", "relative_intensity": null, "raman_active": true, "kinetic_energy": "O 56%, Sc 44%"}, {"frequency_cm-1": 182, "symmetry": "Eu (⊥ c)", "relative_intensity": 46, "raman_active": false, "kinetic_energy": "O 43%, Sc 38%, Re 19%"}, {"frequency_cm-1": 184, "symmetry": "Eg", "relative_intensity": null, "raman_active": true, "kinetic_energy": "Sc 79%, O 21%"}, {"frequency_cm-1": 190, "symmetry": "Au (∥ c)", "relative_intensity": 0, "raman_active": false, "kinetic_energy": "Re 48%, Sc 27%, O 25%"}, {"frequency_cm-1": 224, "symmetry": "Ag", "relative_intensity": null, "raman_active": true, "kinetic_energy": "Sc 91%"}, {"frequency_cm-1": 255, "symmetry": "Au (∥ c)", "relative_intensity": 7, "raman_active": false, "kinetic_energy": "O 72%, Sc 27%"}, {"frequency_cm-1": 256, "symmetry": "Eg", "relative_intensity": null, "raman_active": true, "kinetic_energy": "O 75%, Sc 25%"}, {"frequency_cm-1": 265, "symmetry": "Ag", "relative_intensity": null, "raman_active": true, "kinetic_energy": "Sc 74%, O 26%"}, {"frequency_cm-1": 278, "symmetry": "Eu (⊥ c)", "relative_intensity": 9, "raman_active": false, "kinetic_energy": "Sc 63%, O 22%, Re 15%"}, {"frequency_cm-1": 310, "symmetry": "Eu (⊥ c)", "relative_intensity": 38, "raman_active": false, "kinetic_energy": "O 56%, Sc 44%", "motion": "stretches Sc–O"}, {"frequency_cm-1": 326, "symmetry": "Au (∥ c)", "relative_intensity": 80, "raman_active": false, "kinetic_energy": "O 52%, Sc 45%"}, {"frequency_cm-1": 341, "symmetry": "Eg", "relative_intensity": null, "raman_active": true, "kinetic_energy": "O 84%, Sc 16%"}, {"frequency_cm-1": 348, "symmetry": "Ag", "relative_intensity": null, "raman_active": true, "kinetic_energy": "Sc 71%, O 29%"}, {"frequency_cm-1": 354, "symmetry": "Au (∥ c)", "relative_intensity": 44, "raman_active": false, "kinetic_energy": "O 66%, Sc 34%", "motion": "stretches Sc–O"}, {"frequency_cm-1": 373, "symmetry": "Ag", "relative_intensity": null, "raman_active": true, "kinetic_energy": "O 91%"}, {"frequency_cm-1": 377, "symmetry": "Eu (⊥ c)", "relative_intensity": 58, "raman_active": false, "kinetic_energy": "O 86%", "motion": "stretches Sc–O"}, {"frequency_cm-1": 383, "symmetry": "Eg", "relative_intensity": null, "raman_active": true, "kinetic_energy": "O 56%, Sc 44%", "motion": "stretches Sc–O"}, {"frequency_cm-1": 402, "symmetry": "Eu (⊥ c)", "relative_intensity": 37, "raman_active": false, "kinetic_energy": "O 54%, Sc 36%"}, {"frequency_cm-1": 417, "symmetry": "Au (∥ c)", "relative_intensity": 0, "raman_active": false, "kinetic_energy": "O 84%", "motion": "stretches Sc–O"}, {"frequency_cm-1": 424, "symmetry": "Eg", "relative_intensity": null, "raman_active": true, "kinetic_energy": "O 60%, Sc 40%", "motion": "stretches Sc–O"}, {"frequency_cm-1": 428, "symmetry": "Au (∥ c)", "relative_intensity": 5, "raman_active": false, "kinetic_energy": "O 65%, Sc 35%"}, {"frequency_cm-1": 446, "symmetry": "Ag", "relative_intensity": null, "raman_active": true, "kinetic_energy": "O 97%", "motion": "stretches Sc–O"}, {"frequency_cm-1": 450, "symmetry": "Eg", "relative_intensity": null, "raman_active": true, "kinetic_energy": "O 88%"}, {"frequency_cm-1": 465, "symmetry": "Eu (⊥ c)", "relative_intensity": 100, "raman_active": false, "kinetic_energy": "O 82%, Sc 17%", "motion": "stretches Sc–O"}, {"frequency_cm-1": 493, "symmetry": "Ag", "relative_intensity": null, "raman_active": true, "kinetic_energy": "O 96%", "motion": "stretches Sc–O"}, {"frequency_cm-1": 530, "symmetry": "Au (∥ c)", "relative_intensity": 5, "raman_active": false, "kinetic_energy": "O 98%", "motion": "stretches Sc–O"}, {"frequency_cm-1": 547, "symmetry": "Eg", "relative_intensity": null, "raman_active": true, "kinetic_energy": "O 94%"}, {"frequency_cm-1": 567, "symmetry": "Ag", "relative_intensity": null, "raman_active": true, "kinetic_energy": "O 96%", "motion": "stretches Sc–O"}, {"frequency_cm-1": 583, "symmetry": "Eu (⊥ c)", "relative_intensity": 4, "raman_active": false, "kinetic_energy": "O 97%", "motion": "stretches Sc–O"}, {"frequency_cm-1": 627, "symmetry": "Au (∥ c)", "relative_intensity": 11, "raman_active": false, "kinetic_energy": "O 97%"}, {"frequency_cm-1": 631, "symmetry": "Eu (⊥ c)", "relative_intensity": 29, "raman_active": false, "kinetic_energy": "O 95%"}, {"frequency_cm-1": 693, "symmetry": "Eg", "relative_intensity": null, "raman_active": true, "kinetic_energy": "O 95%", "motion": "stretches Sc–O"}, {"frequency_cm-1": 812, "symmetry": "Ag", "relative_intensity": null, "raman_active": true, "kinetic_energy": "O 99%", "motion": "stretches Re–O and Sc–O"}]}, "ground_state": {"method": "r²SCAN", "program": "dft", "energy_above_hull_meV_per_atom": 14, "magnetic_order": "antiferromagnetic", "kind_of_order_is_decided_in_this_method": false}, "notes_on_the_results": {"notes": ["The second strongest line, at 326 cm⁻¹, is 80% as strong as the strongest, so a small error could make them change places.", "The Born charges, as means over directions and each element's atoms, are 4.02 for Sc, 7.71 for Re and −2.65 for O. A line's dipole needn't follow from the mean Born charges, since their principal values run from −4.50 to −1.53 for O.", "The remaining notes are on the crystal's structure and ground state.", "The magnetic order is undecided, since the lowest states are too close to rank with confidence.", "The gap depends on the order: in r²SCAN and on the same k-points, another state, with a net moment of 1.0 μB per formula unit, has a gap that is 0.15 eV narrower.", "Without a U, the gap in r²SCAN of a compound with moments on an open d shell can be several times too narrow."]}, "run_times": {"this_property": ["r²SCAN finite-difference Γ-point phonons with their ground state (38 atoms, 80 k-points, spin-polarised): 12 min on 16 vCPUs (AMD EPYC).", "r²SCAN single point with Berry-phase polarisation, 20 runs (38 atoms, 5×5×5 k-mesh, spin-polarised): 22 s to 3.5 min each on 16 vCPUs, summing to 46 min.", "HSE06 single point (38 atoms, 3×3×3 k-mesh, spin-polarised): 39 s on 16 vCPUs (AMD EPYC).", "HSE06 DFPT permittivity and Born charges with their ground state (38 atoms, 3×3×3 k-mesh, further k-points of its own for the field's response, spin-polarised): 7.6 min on 32 vCPUs (Intel Xeon).", "Together these used 20 vCPU-hours."]}}